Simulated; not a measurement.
{"series": "The ions of TaCl₂₋ₙIₙ, in the gas", "what_changes": "the number of Cl ligands that I replaces, n", "about": "These values are gathered from the members' own records, and the series may have further members that aren't given here. A pair of members is compared in the methods that have both. The methods disagree on it if two put it in opposite orders, each by more than any stated margin, and it's otherwise too close to tell if one is within that margin. Signs are counted likewise. A percentage is null where the mean size is within the margin. Agreement between methods doesn't show that they're right.", "quantities": [{"quantity": "the vertical ionisation energy, in eV", "methods_and_checks": ["Single points in PySCF, in a triple-zeta basis with diffuse functions (quadruple zeta for CCSD(T)), on ωB97X-D3(BJ) structures, with a shared spin–orbit shift and, unless the value is vertical, zero-point energy. A member may never have been made. The check that follows covers only the members that are marked as within it. On 24 measured vertical ionisation energies of transition metals' compounds (d⁰ and d¹⁰ halides and oxides, metallocenes and two carbonyls), ωB97M-V is off by a mean of 0.22 eV (2.3%), which passes the limit of 5% that was set beforehand, as do its trends."], "members": [{"member": "TaCl2", "note": "The methods disagree on the spin of TaCl2: the doublet is lower in ωB97M-V, by up to 0.03 eV. The relaxed TaCl2 is taken as the quartet in every method.", "ωB97M-V": 8.09, "PBE0-D3(BJ)": 8.14, "r²SCAN-D4": 8.08, "B2GP-PLYP-D3(BJ)": 8.01, "CCSD(T)": 8.09}, {"member": "TaI2", "note": "The doublet of TaI2 lies too close to its quartet to be sure of its spin.", "ωB97M-V": 7.62, "PBE0-D3(BJ)": 7.55, "r²SCAN-D4": 7.47, "B2GP-PLYP-D3(BJ)": 7.4, "CCSD(T)": 7.49}], "agreement": {"margin": 0.05, "all methods": {"on_each_member's_sign": {"agree": 2, "disagree": 0}, "on_each_pair's_order": {"agree": 1, "disagree": 0}}, "PBE0-D3(BJ) against ωB97M-V": {"on_each_member's_sign": {"agree": 2, "disagree": 0}, "on_each_pair's_order": {"agree": 1, "disagree": 0}, "mean_difference": -0.01, "mean_absolute_difference_as_percent_of_the_mean_size": 0.8, "mean_absolute_difference_in_changes_between_members_as_percent_of_their_mean_size": 25.5}, "r²SCAN-D4 against ωB97M-V": {"on_each_member's_sign": {"agree": 2, "disagree": 0}, "on_each_pair's_order": {"agree": 1, "disagree": 0}, "mean_difference": -0.08, "mean_absolute_difference_as_percent_of_the_mean_size": 1.0, "mean_absolute_difference_in_changes_between_members_as_percent_of_their_mean_size": 29.8}, "B2GP-PLYP-D3(BJ) against ωB97M-V": {"on_each_member's_sign": {"agree": 2, "disagree": 0}, "on_each_pair's_order": {"agree": 1, "disagree": 0}, "mean_difference": -0.15, "mean_absolute_difference_as_percent_of_the_mean_size": 1.9, "mean_absolute_difference_in_changes_between_members_as_percent_of_their_mean_size": 29.8}, "CCSD(T) against ωB97M-V": {"on_each_member's_sign": {"agree": 2, "disagree": 0}, "on_each_pair's_order": {"agree": 1, "disagree": 0}, "mean_difference": -0.065, "mean_absolute_difference_as_percent_of_the_mean_size": 0.8, "mean_absolute_difference_in_changes_between_members_as_percent_of_their_mean_size": 27.7}}}, {"quantity": "the adiabatic ionisation energy, in eV", "methods_and_checks": ["Single points in PySCF, in a triple-zeta basis with diffuse functions (quadruple zeta for CCSD(T)), on ωB97X-D3(BJ) structures, with a shared spin–orbit shift and, unless the value is vertical, zero-point energy. A member may never have been made. Each ion has the lowest form that any start reached. Other isomers weren't searched for, and may lie lower. The check that follows covers only the members that are marked as within it. On 23 measured adiabatic ionisation energies of transition metals' compounds (small oxides, carbonyls, Cp compounds and three monofluorides), ωB97M-V is off by a mean of 0.22 eV (2.9%), which passes the limit of 5% that was set beforehand, as do its trends."], "members": [{"member": "TaCl2", "note": "The methods disagree on the spin of TaCl2: the doublet is lower in ωB97M-V, by up to 0.03 eV. The relaxed TaCl2 is taken as the quartet in every method.", "ωB97M-V": 7.72, "PBE0-D3(BJ)": 7.76, "r²SCAN-D4": 7.7, "B2GP-PLYP-D3(BJ)": 7.7, "CCSD(T)": 7.82}, {"member": "TaI2", "note": "The doublet of TaI2 lies too close to its quartet to be sure of its spin.", "ωB97M-V": 7.39, "PBE0-D3(BJ)": 7.33, "r²SCAN-D4": 7.27, "B2GP-PLYP-D3(BJ)": 7.2, "CCSD(T)": 7.37}], "agreement": {"margin": 0.05, "all methods": {"on_each_member's_sign": {"agree": 2, "disagree": 0}, "on_each_pair's_order": {"agree": 1, "disagree": 0}}, "PBE0-D3(BJ) against ωB97M-V": {"on_each_member's_sign": {"agree": 2, "disagree": 0}, "on_each_pair's_order": {"agree": 1, "disagree": 0}, "mean_difference": -0.01, "mean_absolute_difference_as_percent_of_the_mean_size": 0.7, "mean_absolute_difference_in_changes_between_members_as_percent_of_their_mean_size": 30.3}, "r²SCAN-D4 against ωB97M-V": {"on_each_member's_sign": {"agree": 2, "disagree": 0}, "on_each_pair's_order": {"agree": 1, "disagree": 0}, "mean_difference": -0.07, "mean_absolute_difference_as_percent_of_the_mean_size": 0.9, "mean_absolute_difference_in_changes_between_members_as_percent_of_their_mean_size": 30.3}, "B2GP-PLYP-D3(BJ) against ωB97M-V": {"on_each_member's_sign": {"agree": 2, "disagree": 0}, "on_each_pair's_order": {"agree": 1, "disagree": 0}, "mean_difference": -0.105, "mean_absolute_difference_as_percent_of_the_mean_size": 1.4, "mean_absolute_difference_in_changes_between_members_as_percent_of_their_mean_size": 51.5}, "CCSD(T) against ωB97M-V": {"on_each_member's_sign": {"agree": 2, "disagree": 0}, "on_each_pair's_order": {"agree": 1, "disagree": 0}, "mean_difference": 0.04, "mean_absolute_difference_as_percent_of_the_mean_size": 0.8, "mean_absolute_difference_in_changes_between_members_as_percent_of_their_mean_size": 36.4}}}, {"quantity": "the adiabatic electron affinity, in eV", "methods_and_checks": ["Single points in PySCF, in a triple-zeta basis with diffuse functions (quadruple zeta for CCSD(T)), on ωB97X-D3(BJ) structures, with a shared spin–orbit shift and, unless the value is vertical, zero-point energy. A member may never have been made. Each ion has the lowest form that any start reached. Other isomers weren't searched for, and may lie lower. The check that follows covers only the members that are marked as within it. On 36 measured adiabatic electron affinities of transition metals' compounds (mostly oxides and carbonyls, with only two halides), ωB97M-V is off by a mean of 0.20 eV (9.8%), which passes the limit of 12% that was set beforehand, as do its trends."], "members": [{"member": "TaCl2", "note": "The methods disagree on the spin of TaCl2: the doublet is lower in ωB97M-V, by up to 0.03 eV. The relaxed TaCl2 is taken as the quartet in every method. The methods disagree on the spin of TaCl2⁻: the singlet is lower in r²SCAN-D4, by up to 0.10 eV. The relaxed TaCl2⁻ is taken as the triplet in every method.", "ωB97M-V": 1.7, "PBE0-D3(BJ)": 1.34, "r²SCAN-D4": 1.2, "B2GP-PLYP-D3(BJ)": 1.56, "CCSD(T)": 1.62}, {"member": "TaI2", "note": "The methods disagree on the spin of TaI2⁻: the quintet is lower in PBE0-D3(BJ) and r²SCAN-D4, by up to 0.16 eV. The relaxed TaI2⁻ is taken as the triplet in every method. The doublet of TaI2 lies too close to its quartet to be sure of its spin.", "ωB97M-V": 2.05, "PBE0-D3(BJ)": 1.65, "r²SCAN-D4": 1.54, "B2GP-PLYP-D3(BJ)": 1.84, "CCSD(T)": 1.88}], "agreement": {"margin": 0.05, "all methods": {"on_each_member's_sign": {"agree": 2, "disagree": 0}, "on_each_pair's_order": {"agree": 1, "disagree": 0}}, "PBE0-D3(BJ) against ωB97M-V": {"on_each_member's_sign": {"agree": 2, "disagree": 0}, "on_each_pair's_order": {"agree": 1, "disagree": 0}, "mean_difference": -0.38, "mean_absolute_difference_as_percent_of_the_mean_size": 20.3, "mean_absolute_difference_in_changes_between_members_as_percent_of_their_mean_size": 11.4}, "r²SCAN-D4 against ωB97M-V": {"on_each_member's_sign": {"agree": 2, "disagree": 0}, "on_each_pair's_order": {"agree": 1, "disagree": 0}, "mean_difference": -0.505, "mean_absolute_difference_as_percent_of_the_mean_size": 26.9, "mean_absolute_difference_in_changes_between_members_as_percent_of_their_mean_size": 2.9}, "B2GP-PLYP-D3(BJ) against ωB97M-V": {"on_each_member's_sign": {"agree": 2, "disagree": 0}, "on_each_pair's_order": {"agree": 1, "disagree": 0}, "mean_difference": -0.175, "mean_absolute_difference_as_percent_of_the_mean_size": 9.3, "mean_absolute_difference_in_changes_between_members_as_percent_of_their_mean_size": 20.0}, "CCSD(T) against ωB97M-V": {"on_each_member's_sign": {"agree": 2, "disagree": 0}, "on_each_pair's_order": {"agree": 1, "disagree": 0}, "mean_difference": -0.125, "mean_absolute_difference_as_percent_of_the_mean_size": 6.7, "mean_absolute_difference_in_changes_between_members_as_percent_of_their_mean_size": 25.7}}}, {"quantity": "the peak of the total cross section for ionisation by electrons, in Å²", "methods_and_checks": ["The binary-encounter-Bethe (BEB) model, on PySCF's Hartree–Fock orbitals with its threshold moved to DFT's ionisation energy, or on G₀W₀'s levels from ωB97X-D3(BJ). Both have core potentials beyond Ne. On 1 measured peak cross section of a transition metal's compound, BEB on Hartree–Fock's levels is off by 0.30 Å² (2.0%), but that is too few to judge."], "members": [{"member": "TaCl2", "note": "The methods disagree on the spin of TaCl2: the doublet is lower in ωB97M-V, by up to 0.03 eV. The relaxed TaCl2 is taken as the quartet in every method.", "BEB on Hartree–Fock's levels": 11.5, "BEB on G₀W₀'s levels": 12.5}, {"member": "TaI2", "note": "The doublet of TaI2 lies too close to its quartet to be sure of its spin.", "BEB on Hartree–Fock's levels": 16.0, "BEB on G₀W₀'s levels": 17.2}], "agreement": {"BEB on G₀W₀'s levels against BEB on Hartree–Fock's levels": {"on_each_member's_sign": {"agree": 2, "disagree": 0}, "on_each_pair's_order": {"agree": 1, "disagree": 0}, "mean_difference": 1.1, "mean_absolute_difference_as_percent_of_the_mean_size": 8.0, "mean_absolute_difference_in_changes_between_members_as_percent_of_their_mean_size": 4.4}}}, {"quantity": "the mean static electronic polarisability, in Å³", "methods_and_checks": ["ωB97M-V without its VV10 term, in PySCF, with all electrons in x2c-TZVPPall and diffuse functions. The polarisability is the electronic part alone, from the dipole in small static fields. The check that follows covers only the members that are marked as within it. On 16 measured polarisabilities (of hydrides, halides, three metallocenes and OsO4), ωB97M-V is off by a mean of 0.31 Å³ (3.6%), which passes the limit of 6% that was set beforehand, as do its trends."], "members": [{"member": "TaCl2", "note": "The methods disagree on the spin of TaCl2: the doublet is lower in ωB97M-V, by up to 0.03 eV. The relaxed TaCl2 is taken as the quartet in every method.", "ωB97M-V": 11.2}, {"member": "TaI2", "note": "The doublet of TaI2 lies too close to its quartet to be sure of its spin.", "ωB97M-V": 17.4}]}]}